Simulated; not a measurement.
{"formula": "Mg2ZnTe3", "space_group": "Cc", "property": "point defect", "of": {"defect": "Zn vacancy"}, "method": {"name": "r²SCAN+rVV10 supercell at one k-point, searched from several starting structures in PBEsol, corrected for its size, and set against HSE06's band edges", "program": "VASP 6.6.1, with our DFT code for the band edges and the permittivity, and pydefect 0.10.1 for the correction", "known_error": "This sort of defect wasn't checked systematically, but donors' levels deeper than 0.1 eV were 0.4 eV from measured ones on average, and anion vacancies' 0.6 eV, and localised holes were up to 0.8 eV too deep; formation energies were 0.5 eV off for Schottky and Frenkel pairs, nearly all in halides, and a like calculation of neutral oxygen vacancies was 0.8 eV off."}, "notes": ["Charges from +4 to −2 were calculated, in a supercell of 48 atoms whose images lie 11.8 Å apart. There, at one mean-value k-point, away from Γ, VASP relaxed 34 defect structures with PBEsol, and then, with r²SCAN+rVV10, the best at each charge that the defect held. A relaxation stops, often at its first step in the second functional, once it is predicted to gain under 4 meV more in the first or 8 meV in the second, and that gain is counted. One that runs out of steps may have up to 50 meV left. The size correction (after Kumagai and Oba) uses a static permittivity of 8.2.", "The remaining notes are on the crystal's structure and ground state.", "The gap in r²SCAN+rVV10 is typically 20 to 30% too narrow, by our tests.", "With spin–orbit coupling a gap in r²SCAN+rVV10 is usually too narrow, so it needn't be nearer the real one than the gap without."], "caution": "Some of these results are doubtful; see the notes after them.", "values": {"host_band_gap_eV": 2.93, "stable_charges": null, "transition_levels": [{"charges": "0/-1", "above_valence_band_eV": null, "below_conduction_band_eV": null}, {"charges": "-1/-2", "above_valence_band_eV": 1.31, "below_conduction_band_eV": 1.62, "kind": "hole localised at the defect"}], "formation_energy_with_fermi_level_at_valence_band_top_eV": {"+3": 1.81, "0": null, "-1": 2.66, "-2": 3.97}, "formation_energy_with_fermi_level_in_mid_gap_eV": 1.04, "growth_for_these_energies": {"favours_the_defect": "most", "chemical_potentials_from_elements_at_0_K_eV": {"Zn": -0.98}, "in_equilibrium_with": ["the phases into which the crystal would decompose, in its place", "solid MgTe from the Materials Project", "solid ZnTe from the Materials Project", "solid MgTe₂ from the Materials Project"]}, "opposite_growth": {"chemical_potentials_from_elements_at_0_K_eV": {"Zn": 0.0}, "in_equilibrium_with": ["the phases into which the crystal would decompose, in its place", "elemental Zn"], "adds_to_formation_energy_eV": 0.98}, "unpaired_electrons": {"-1": 1, "-2": 0}, "capture_of_a_carrier": {"charge_before": -1, "captures": "electron", "zero_phonon_line_eV": 1.62, "relaxation_energy_eV": 0.34, "mean_phonon_energy_meV": 25, "huang_rhys_factor": 13.6, "classical_barrier_to_nonradiative_capture_eV": 1.23, "emission_peak_if_radiative_eV": 1.28, "emission_width_at_300_K_eV": 0.32}}, "structure": {"cell": {"a": 7.737, "b": 13.444, "c": 7.714, "beta": 109.17}, "sites": [["Mg", "4a", 0, 0.0841, 0], ["Mg", "4a", 0.0006, 0.253, 0.5006], ["Zn", "4a", 0.0012, 0.4199, 0.0014], ["Te", "4a", 0.3633, 0.4159, 0.1189], ["Te", "4a", 0.3799, 0.2421, 0.6199], ["Te", "4a", 0.3824, 0.077, 0.1364]], "relaxed_in": "r²SCAN+rVV10", "starting_structure": "a calculated one from the Alexandria database"}, "ground_state": {"method": "r²SCAN+rVV10", "program": "our DFT code", "energy_above_hull_meV_per_atom": 14, "magnetic_order": "none"}, "notes_on_the_results": {"notes": ["Aligned by the mean electrostatic potential, HSE06's valence-band top lies 0.27 eV below r²SCAN+rVV10's, and its conduction-band bottom 0.06 eV above r²SCAN+rVV10's, whose gap is 2.59 eV with the supercell's settings. These values leave out spin–orbit coupling, which narrows the ground state's gap by 0.25 eV. Unless it is said below, a deep level stays put while those edges move, so its depth changes by that edge's shift.", "At the level (−1/−2) the hole is localised on a single Te (one with 3 Mg neighbours). Its energy is taken from the orbital that it empties, in the distorted cell with that orbital filled, since r²SCAN would spread it out, and moves with the valence-band top from r²SCAN to HSE06.", "At a charge of −2, its 4 nearest Te (at first 2.65 Å away) move about 0.1 Å inwards. At a charge of +3, with one unpaired electron and 89% of the atoms' spin on four Te, one Te atom nearby moves 2.8 Å, into the empty site, and then has 3 Te at 2.88 Å. At a charge of −1 the defect has the localised hole. 67% of its orbital is on one Te. The Te's 3 bonds to Mg, of 2.71 Å, lengthen by 0.10 Å. The Te moves 0.30 Å relative to those neighbours.", "These energies put the crystal 14 meV per atom above its competing phases of other formulas, which is within the functional's error, so it is taken as level with them, which narrows the chemical potentials' range or fixes them.", "At a charge of −1 the defect can capture an electron from the conduction-band bottom, which frees 1.62 eV. The atoms then move, by 4.7 amu^½ Å in mass-weighted distance, and give 0.34 eV to phonons, so the emission peaks at 1.28 eV. Of that relaxation, 0.06 eV is the correction for the cell's size, mostly for the ions' polarisation beyond it. The motion and its forces are only those within the cell. By the forces that set off that motion, the phonons' mean energy is 25 meV, and so the Huang–Rhys factor is 14. That makes the band 0.22 eV wide at half its height in the cold, and 0.32 eV at 300 K. The two states' parabolas cross 1.2 eV up, which is the classical barrier to capture without light. Any error in HSE06's gap passes into these energies. Stiff modes rule the phonons' mean energy, so the Huang–Rhys factor is a lower bound. In our tests in GaN, this method's emission peaks were 0.15 to 0.9 eV too low.", "At a charge of 0 at least one starting structure didn't settle, or rearranged the whole cell, and is left out. At a charge of 0 or above, the vacancy's holes can bond the anions around it in many ways. So further starting structures brought those anions together, or moved one towards the empty site. The most promising new structures, if any, were also relaxed in r²SCAN+rVV10, and count where it finds them clearly lower. A still lower one isn't ruled out.", "These further numbers aren't settled. States at a charge of +2, +1 and 0 aren't counted, since this method can't put a further, loosely held hole on the same footing as the trapped first one. If they are counted, then by r²SCAN+rVV10's own states, at +4, +3, +2, +1, 0, −1 and −2, without the trapped one, (+3/+2) lies 0.18 eV inside the valence band, (+2/0) lies 0.32 eV above the valence-band top, the metastable (+2/+1) lies 0.55 eV above the valence-band top, (0/−2) lies 0.85 eV above the valence-band top and the metastable (0/−1) lies 0.89 eV above the valence-band top. A carrier in a wide orbital is counted from its band edge there, and moves with it from r²SCAN to HSE06. The energy of so spread a hole depends on the cell. At its one k-point, the perfect crystal's highest filled level lies 0.07 eV below the valence-band top.", "Whether a charge more positive than 0 is stable isn't known, since that turns on an energy that this method can't give.", "These numbers aren't settled, and are only for information. The charges that came out stable are +3, −1 and −2. With the Fermi level at the valence-band top, the formation energy came out at 2.54 eV or less at a charge of 0. A bound isn't a run's energy, but that of the next charge with a weakly bound carrier added. Counted from the valence-band top, the runs put the level (+3/−1) at 0.21 eV.", "With the Fermi level less than 0.94 eV below the conduction-band bottom its energy is below zero, so it would form until it had pushed the Fermi level back.", "At a charge of +3 it has in effect become Te on Zn's site beside a vacancy of Te. No barrier to that change was calculated, so a plain vacancy may persist, with other levels. Only the nearest neighbours are listed, so longer bonds may be left out. HSE06 often makes so wide a gap too narrow, by a few tenths of an eV or, in the widest, by over 2 eV, so levels may lie further from one edge or both than is given, and one just inside the true gap may be missed. The edges' error also passes into the formation energies of charged states, and of those with a shallow or localised carrier."]}, "run_times": {"this_property": ["Our DFT code, r²SCAN single point, 2 runs (12 atoms): 28 s (3×3×3 k-mesh) and 40 s (5×5×5 k-mesh) on 4 vCPUs.", "Our DFT code, r²SCAN single point with band energies, 3 runs (12 atoms): from 17 s (4×4×4 k-mesh, bands at 4 k-points) to 2.6 min (3×3×3 k-mesh, bands at 80 k-points) on 4 vCPUs, summing to 3.2 min.", "Our DFT code, HSE06 single point with band energies (12 atoms, 3×3×3 k-mesh, bands at 3 k-points): 75 s on 16 vCPUs (AMD EPYC).", "Our DFT code, r²SCAN DFPT Γ-point phonons, permittivity and Born charges with their ground state (12 atoms, 36 k-points, further k-points of its own for the field's response): 8.8 min on 4 vCPUs (Intel Xeon Platinum 8259CL).", "pydefect, finite-size charge corrections, 36 runs: 2 to 4 s each on 4 vCPUs, summing to 86 s.", "Its runs, timed or not, include those on the perfect crystal, and any on an element, but not those behind its hull of competing phases."]}}